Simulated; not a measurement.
{"formula": "YCoGa5", "space_group": "P4/mmm", "property": "surface energy and work function", "of": {"face": "(1 0 1)", "termination": "half a plane of Y, with Ga at 0.67 Å beneath it as cut"}, "method": {"name": "r²SCAN on a slab", "program": "dft", "known_error": "In our r²SCAN tests, work functions were 0.2 eV too low on average and up to 0.7 (37 faces of 16 crystals), and five elements' mean surface energies within 21% of measurement; compounds' are untested."}, "notes": ["The slab has no spin, so any moment that Co would take up at the face is left out.", "The surface stress is rough: in our test on one face of a metal, it went from 0.8 to 1.9 N/m with the mesh and the thickness.", "The cut leaves half of one plane on each side, and a face that ends in a whole plane can have very different values.", "The cut breaks 21.0 Ga–Ga (2.54 to 2.97 Å), 18.0 Y–Ga (2.96 to 2.97 Å) and 6.0 Co–Ga (2.45 Å) bonds per nm², for the two new faces together.", "The slab is bare and stoichiometric. A learned potential (PET-OMat) chose its cut and starting positions, from which r²SCAN relaxed it. A reconstruction may have been missed, and no other thickness was tried."], "structure": {"cell": {"a": 4.186, "c": 6.761}, "sites": [["Y", "1a", 0, 0, 0], ["Co", "1b", 0, 0, 0.5], ["Ga", "1c", 0.5, 0.5, 0], ["Ga", "4i", 0, 0.5, 0.3123]], "relaxed_in": "r²SCAN", "starting_structure": "a calculated one from the Materials Project", "slab": {"atoms": 56, "thickness_A": 14.2, "surface_cell": {"a": 4.19, "b": 15.9, "gamma": 90.0}}}, "values": {"surface_energy_J_per_m2": 1.36, "work_function_eV": 3.58, "tensile_surface_stress_averaged_over_directions_N_per_m": 2.0, "outer_atoms_move_out_from_slab_middle_A": {"Y": -0.07}}, "ground_state": {"method": "r²SCAN", "program": "dft", "energy_above_hull_meV_per_atom": 0, "magnetic_order": "none"}, "notes_on_the_results": {"notes": ["Another cut of this face gives 1.36 J/m², as the mean of its two sides."]}, "run_times": {"this_property": ["The learned potential PET-OMat, first guess at the structure, which DFT may not use (7 atoms): 8 s on 4 vCPUs (AMD EPYC).", "The learned potential PET-OMat, screening and relaxations of candidate slabs, 4 runs (at most 112 atoms): from 41 s (1 face) to 3.6 min (13 faces) on 16 vCPUs (AMD EPYC), summing to 6.2 min.", "r²SCAN relaxation in a fixed cell, 5 runs (cell with vacuum): from 9 s (14 atoms, 81 k-points, 4 steps) to 1.7 min (56 atoms, 27 k-points, 6 steps) on 16 vCPUs (AMD EPYC), summing to 4.7 min.", "r²SCAN single point, 4 runs: from 19 s (7 atoms, 1,690 k-points) to 47 s (7 atoms, 1,729 k-points) on 4 vCPUs (AMD EPYC), summing to 2.2 min.", "r²SCAN single point, 6 runs: from 20 s (14 atoms, 832 k-points) to 88 s (56 atoms, 52 k-points, cell with vacuum) on 16 vCPUs (AMD EPYC), summing to 5.3 min.", "Together these used 4.5 vCPU-hours.", "These runs were for 5 cuts of its faces together."]}}